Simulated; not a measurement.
{"material": "amorphous Al₂Ca₂O₅ on 4H-SiC", "family": "amorphous insulators on GaN and silicon carbide", "design": {"channel": "4H-SiC", "host": "Ca", "guest": "Al", "share": 0.5, "nitrogen": 0}, "what": "one periodic stack of amorphous Al₂Ca₂O₅ and 4H-SiC(0001), with two interfaces", "formula": "Al24Ca24C120H24O72Si120", "method": "Quenched from the melt with the learned potential PET-MAD, and partly relaxed in r²SCAN with the channel's inner planes held. The barriers use this stack's line-up, HSE06 edges for the channel, and dielectric-dependent PBE0 edges for the vibrating glass. The channel is two mirrored halves, whose backs are capped with hydrogen and face each other across a gap.", "check_against_measurements": {"summary": "Barriers for holes were compared with 18 photoemission values from three groups, mostly of simple oxides on GaN. A change of insulator within one group's values was 0.63 eV off, against 1.03 eV for predicting no change, but among the metal oxides alone it was hardly better than predicting no change. Barriers for electrons failed the same check (1.6 eV off, no better than no change), and oxynitrides, the interface's own dipole and the other properties are unchecked.", "properties": {"barrier for holes": {"bar": "missed, with an error in a change of 0.63 eV, where 0.5 was allowed and predicting no change gives 1.03", "least_change_taken_as_resolved": "0.65 eV"}}, "failed": {"barrier for electrons": "an error in a change of 1.63 eV, against a bar of 0.50 and 1.60 for predicting no change"}}, "known_limit": "Against 12 measured cases on GaN and SiC, ten of this method's conduction edges were within about 0.8 eV, as often high as low. MgO's was about 3 eV too low, and that of an oxide of Al and Ti 1.5 eV too high. So a change in the barrier for electrons between insulators was no better than predicting none.", "caveats": ["By our own rule, a cell is partly crystallised if its cations' strongest Bragg peak is over half a perfect crystal's. Glassy ones have 0.15 to 0.4 of it, and some lie between.", "The hybrid's gaps of these glasses can miss those of real films by about 2 eV either way. Silica's is 9.9 eV against a measured 8.9 (Afanas'ev and Stesmans, 2000), and MgO's barriers on GaN are 2.3 eV for holes and 0.1 for electrons, against a measured 1.2 and 2.8 (Supardan and colleagues, 2019)."], "against_photoemission": "This very pair wasn't compared. In the check's Al₂O₃ on 4H-SiC, the insulator's conduction edge over the channel's valence edge is 0.82 eV below one group's measured value, and the barrier for holes is 0.71 eV above one group's measured value. In the check's Al₂Hf₂O₇ on 4H-SiC, the insulator's conduction edge over the channel's valence edge is 0.24 eV below one group's measured value, and the barrier for holes is 1.01 eV above one group's measured value. This design may miss by another amount.", "quench_ps": 13.8, "partly_crystallised": false, "strongest_bragg_peak_of_the_cations": 0.184, "barriers_ev": {"electrons": 0.972, "holes": 2.239}, "r2scan_gap_at_one_k_point_ev": 2.538, "largest_force_left_ev_angstrom": 0.042, "structure_from_learned_potential": {"lattice_angstrom": [[9.228, 5.328, 0.0], [-9.228, 5.328, 0.0], [0.0, 0.0, 47.246]], "sites_fractional": [["Si", 0.0032, 0.5035, 0.5785], ["Si", 0.1668, 0.836, 0.5795], ["Si", 0.9954, 0.9942, 0.5791], ["Si", 0.1685, 0.3342, 0.5806], ["Si", 0.3368, 0.6694, 0.5796], ["Si", 0.3365, 0.1678, 0.5822], ["Si", 0.5022, 0.5066, 0.582], ["Si", 0.6688, 0.8374, 0.5803], ["Si", 0.5052, 0.006, 0.5818], ["Si", 0.6745, 0.3404, 0.582], ["Si", 0.8367, 0.6679, 0.5787], ["Si", 0.8379, 0.1697, 0.5809], ["C", 0.1704, 0.67, 0.5668], ["C", 0.336, 0.0024, 0.5676], ["C", 0.1672, 0.1663, 0.5684], ["C", 0.3349, 0.5011, 0.5671], ["C", 0.5012, 0.8367, 0.5673], ["C", 0.5035, 0.338, 0.5692], ["C", 0.6686, 0.6687, 0.5673], ["C", 0.8338, 0.0023, 0.5664], ["C", 0.6708, 0.1718, 0.5678], ["C", 0.8367, 0.5019, 0.5661], ["C", 0.0013, 0.8332, 0.5652], ["C", 0.004, 0.3364, 0.5668], ["Si", 0.1675, 0.6674, 0.5265], ["Si", 0.3341, 0.0008, 0.5273], ["Si", 0.167, 0.1668, 0.5274], ["Si", 0.3337, 0.4999, 0.5269], ["Si", 0.5, 0.8341, 0.5271], ["Si", 0.5007, 0.3342, 0.5279], ["Si", 0.6666, 0.6667, 0.5271], ["Si", 0.8329, 0.0003, 0.5267], ["Si", 0.6672, 0.1676, 0.5275], ["Si", 0.8334, 0.4997, 0.5264], ["Si", 0.0001, 0.8333, 0.5261], ["Si", 0.0006, 0.3336, 0.5267], ["C", 0.1667, 0.5, 0.5135], ["C", 0.3333, 0.8333, 0.5135], ["C", 0.1667, 1.0, 0.5135], ["C", 0.3333, 0.3333, 0.5135], ["C", 0.5, 0.6667, 0.5135], ["C", 0.5, 0.1667, 0.5135], ["C", 0.6667, 0.5, 0.5135], ["C", 0.8333, 0.8333, 0.5135], ["C", 0.6667, 1.0, 0.5135], ["C", 0.8333, 0.3333, 0.5135], ["C", 0.0, 0.6667, 0.5135], ["C", 0.0, 0.1667, 0.5135], ["Si", 0.1667, 0.5, 0.4734], ["Si", 0.3333, 0.8333, 0.4734], ["Si", 0.1667, 1.0, 0.4734], ["Si", 0.3333, 0.3333, 0.4734], ["Si", 0.5, 0.6667, 0.4734], ["Si", 0.5, 0.1667, 0.4734], ["Si", 0.6667, 0.5, 0.4734], ["Si", 0.8333, 0.8333, 0.4734], ["Si", 0.6667, 1.0, 0.4734], ["Si", 0.8333, 0.3333, 0.4734], ["Si", 0.0, 0.6667, 0.4734], ["Si", 0.0, 0.1667, 0.4734], ["C", 0.1667, 0.6667, 0.4601], ["C", 0.3333, 0.0, 0.4601], ["C", 0.1667, 0.1667, 0.4601], ["C", 0.3333, 0.5, 0.4601], ["C", 0.5, 0.8333, 0.4601], ["C", 0.5, 0.3333, 0.4601], ["C", 0.6667, 0.6667, 0.4601], ["C", 0.8333, 0.0, 0.4601], ["C", 0.6667, 0.1667, 0.4601], ["C", 0.8333, 0.5, 0.4601], ["C", 0.0, 0.8333, 0.4601], ["C", 0.0, 0.3333, 0.4601], ["Si", 0.1667, 0.6667, 0.4201], ["Si", 0.3333, 0.0, 0.4201], ["Si", 0.1667, 0.1667, 0.4201], ["Si", 0.3333, 0.5, 0.4201], ["Si", 0.5, 0.8333, 0.4201], ["Si", 0.5, 0.3333, 0.4201], ["Si", 0.6667, 0.6667, 0.4201], ["Si", 0.8333, 0.0, 0.4201], ["Si", 0.6667, 0.1667, 0.4201], ["Si", 0.8333, 0.5, 0.4201], ["Si", 0.0, 0.8333, 0.4201], ["Si", 0.0, 0.3333, 0.4201], ["C", 1.0, 0.5, 0.4069], ["C", 0.1667, 0.8333, 0.4069], ["C", 0.0, 0.0, 0.4069], ["C", 0.1667, 0.3333, 0.4069], ["C", 0.3333, 0.6667, 0.4069], ["C", 0.3333, 0.1667, 0.4069], ["C", 0.5, 0.5, 0.4069], ["C", 0.6667, 0.8333, 0.4069], ["C", 0.5, 1.0, 0.4069], ["C", 0.6667, 0.3333, 0.4069], ["C", 0.8333, 0.6667, 0.4069], ["C", 0.8333, 0.1667, 0.4069], ["Si", 1.0, 0.5, 0.3669], ["Si", 0.1667, 0.8333, 0.3669], ["Si", 0.0, 0.0, 0.3669], ["Si", 0.1667, 0.3333, 0.3669], ["Si", 0.3333, 0.6667, 0.3669], ["Si", 0.3333, 0.1667, 0.3669], ["Si", 0.5, 0.5, 0.3669], ["Si", 0.6667, 0.8333, 0.3669], ["Si", 0.5, 1.0, 0.3669], ["Si", 0.6667, 0.3333, 0.3669], ["Si", 0.8333, 0.6667, 0.3669], ["Si", 0.8333, 0.1667, 0.3669], ["C", 0.1667, 0.6667, 0.3535], ["C", 0.3333, 0.0, 0.3535], ["C", 0.1667, 0.1667, 0.3535], ["C", 0.3333, 0.5, 0.3535], ["C", 0.5, 0.8333, 0.3535], ["C", 0.5, 0.3333, 0.3535], ["C", 0.6667, 0.6667, 0.3535], ["C", 0.8333, 0.0, 0.3535], ["C", 0.6667, 0.1667, 0.3535], ["C", 0.8333, 0.5, 0.3535], ["C", 0.0, 0.8333, 0.3535], ["C", 0.0, 0.3333, 0.3535], ["H", 0.1667, 0.6667, 0.3309], ["H", 0.3333, 0.0, 0.3309], ["H", 0.1667, 0.1667, 0.3309], ["H", 0.3333, 0.5, 0.3309], ["H", 0.5, 0.8333, 0.3309], ["H", 0.5, 0.3333, 0.3309], ["H", 0.6667, 0.6667, 0.3309], ["H", 0.8333, 0.0, 0.3309], ["H", 0.6667, 0.1667, 0.3309], ["H", 0.8333, 0.5, 0.3309], ["H", 0.0, 0.8333, 0.3309], ["H", 0.0, 0.3333, 0.3309], ["Si", 0.9972, 0.5026, 0.0003], ["Si", 0.1635, 0.8378, 0.9991], ["Si", 0.9977, 0.0034, 0.0014], ["Si", 0.1682, 0.3385, 0.0018], ["Si", 0.3283, 0.665, 0.9995], ["Si", 0.333, 0.1674, 0.0002], ["Si", 0.4952, 0.4988, 0.9994], ["Si", 0.6591, 0.8303, 0.9987], ["Si", 0.498, 0.9935, 0.9979], ["Si", 0.663, 0.3312, 0.0007], ["Si", 0.8278, 0.6638, 0.9992], ["Si", 0.8333, 0.1679, 0.0022], ["C", 0.164, 0.6702, 0.0124], ["C", 0.3332, 0.9999, 0.0124], ["C", 0.1663, 0.1687, 0.0139], ["C", 0.3326, 0.5025, 0.0139], ["C", 0.4949, 0.8301, 0.0132], ["C", 0.498, 0.3334, 0.013], ["C", 0.6634, 0.6654, 0.0125], ["C", 0.8294, 0.998, 0.0134], ["C", 0.6627, 0.1636, 0.0127], ["C", 0.8297, 0.499, 0.0137], ["C", 0.9958, 0.8338, 0.0124], ["C", 0.0001, 0.3369, 0.0141], ["Si", 0.1666, 0.6678, 0.053], ["Si", 0.3336, 0.9996, 0.0528], ["Si", 0.1668, 0.167, 0.0537], ["Si", 0.3337, 0.501, 0.0536], ["Si", 0.4989, 0.8327, 0.053], ["Si", 0.4997, 0.3335, 0.0533], ["Si", 0.666, 0.6664, 0.0528], ["Si", 0.8323, 0.999, 0.0535], ["Si", 0.6653, 0.1657, 0.0532], ["Si", 0.8326, 0.4999, 0.0535], ["Si", 0.9991, 0.8332, 0.0531], ["Si", 0.0002, 0.3344, 0.0538], ["C", 0.1667, 0.5, 0.0665], ["C", 0.3333, 0.8333, 0.0665], ["C", 0.1667, 1.0, 0.0665], ["C", 0.3333, 0.3333, 0.0665], ["C", 0.5, 0.6667, 0.0665], ["C", 0.5, 0.1667, 0.0665], ["C", 0.6667, 0.5, 0.0665], ["C", 0.8333, 0.8333, 0.0665], ["C", 0.6667, 1.0, 0.0665], ["C", 0.8333, 0.3333, 0.0665], ["C", 0.0, 0.6667, 0.0665], ["C", 0.0, 0.1667, 0.0665], ["Si", 0.1667, 0.5, 0.1066], ["Si", 0.3333, 0.8333, 0.1066], ["Si", 0.1667, 1.0, 0.1066], ["Si", 0.3333, 0.3333, 0.1066], ["Si", 0.5, 0.6667, 0.1066], ["Si", 0.5, 0.1667, 0.1066], ["Si", 0.6667, 0.5, 0.1066], ["Si", 0.8333, 0.8333, 0.1066], ["Si", 0.6667, 1.0, 0.1066], ["Si", 0.8333, 0.3333, 0.1066], ["Si", 0.0, 0.6667, 0.1066], ["Si", 0.0, 0.1667, 0.1066], ["C", 0.1667, 0.6667, 0.1199], ["C", 0.3333, 0.0, 0.1199], ["C", 0.1667, 0.1667, 0.1199], ["C", 0.3333, 0.5, 0.1199], ["C", 0.5, 0.8333, 0.1199], ["C", 0.5, 0.3333, 0.1199], ["C", 0.6667, 0.6667, 0.1199], ["C", 0.8333, 0.0, 0.1199], ["C", 0.6667, 0.1667, 0.1199], ["C", 0.8333, 0.5, 0.1199], ["C", 0.0, 0.8333, 0.1199], ["C", 0.0, 0.3333, 0.1199], ["Si", 0.1667, 0.6667, 0.1599], ["Si", 0.3333, 0.0, 0.1599], ["Si", 0.1667, 0.1667, 0.1599], ["Si", 0.3333, 0.5, 0.1599], ["Si", 0.5, 0.8333, 0.1599], ["Si", 0.5, 0.3333, 0.1599], ["Si", 0.6667, 0.6667, 0.1599], ["Si", 0.8333, 0.0, 0.1599], ["Si", 0.6667, 0.1667, 0.1599], ["Si", 0.8333, 0.5, 0.1599], ["Si", 0.0, 0.8333, 0.1599], ["Si", 0.0, 0.3333, 0.1599], ["C", 1.0, 0.5, 0.1731], ["C", 0.1667, 0.8333, 0.1731], ["C", 0.0, 0.0, 0.1731], ["C", 0.1667, 0.3333, 0.1731], ["C", 0.3333, 0.6667, 0.1731], ["C", 0.3333, 0.1667, 0.1731], ["C", 0.5, 0.5, 0.1731], ["C", 0.6667, 0.8333, 0.1731], ["C", 0.5, 1.0, 0.1731], ["C", 0.6667, 0.3333, 0.1731], ["C", 0.8333, 0.6667, 0.1731], ["C", 0.8333, 0.1667, 0.1731], ["Si", 1.0, 0.5, 0.2132], ["Si", 0.1667, 0.8333, 0.2132], ["Si", 0.0, 0.0, 0.2132], ["Si", 0.1667, 0.3333, 0.2132], ["Si", 0.3333, 0.6667, 0.2132], ["Si", 0.3333, 0.1667, 0.2132], ["Si", 0.5, 0.5, 0.2132], ["Si", 0.6667, 0.8333, 0.2132], ["Si", 0.5, 1.0, 0.2132], ["Si", 0.6667, 0.3333, 0.2132], ["Si", 0.8333, 0.6667, 0.2132], ["Si", 0.8333, 0.1667, 0.2132], ["C", 0.1667, 0.6667, 0.2265], ["C", 0.3333, 0.0, 0.2265], ["C", 0.1667, 0.1667, 0.2265], ["C", 0.3333, 0.5, 0.2265], ["C", 0.5, 0.8333, 0.2265], ["C", 0.5, 0.3333, 0.2265], ["C", 0.6667, 0.6667, 0.2265], ["C", 0.8333, 0.0, 0.2265], ["C", 0.6667, 0.1667, 0.2265], ["C", 0.8333, 0.5, 0.2265], ["C", 0.0, 0.8333, 0.2265], ["C", 0.0, 0.3333, 0.2265], ["H", 0.1667, 0.6667, 0.2492], ["H", 0.3333, 0.0, 0.2492], ["H", 0.1667, 0.1667, 0.2492], ["H", 0.3333, 0.5, 0.2492], ["H", 0.5, 0.8333, 0.2492], ["H", 0.5, 0.3333, 0.2492], ["H", 0.6667, 0.6667, 0.2492], ["H", 0.8333, 0.0, 0.2492], ["H", 0.6667, 0.1667, 0.2492], ["H", 0.8333, 0.5, 0.2492], ["H", 0.0, 0.8333, 0.2492], ["H", 0.0, 0.3333, 0.2492], ["O", 0.8552, 0.6653, 0.6134], ["O", 0.4528, 0.5289, 0.709], ["O", 0.9601, 0.7144, 0.9029], ["O", 0.697, 0.8319, 0.7822], ["O", 0.6355, 0.188, 0.7135], ["O", 0.4549, 0.2783, 0.7354], ["O", 0.7799, 0.615, 0.7106], ["O", 0.8539, 0.1749, 0.9679], ["O", 0.6488, 0.5337, 0.9105], ["Ca", 0.4812, 0.3138, 0.9277], ["Al", 0.1501, 0.2203, 0.9015], ["O", 0.9737, 0.9619, 0.613], ["Ca", 0.4559, 0.9948, 0.7474], ["O", 0.302, 0.3788, 0.915], ["O", 0.6556, 0.8371, 0.7168], ["Al", 0.8221, 0.4888, 0.9505], ["O", 0.6685, 0.3356, 0.9655], ["Al", 0.6097, 0.3983, 0.8389], ["Ca", 0.3291, 0.9793, 0.6427], ["O", 0.5048, 0.9797, 0.9635], ["O", 0.1509, 0.8332, 0.6142], ["O", 0.7698, 0.4822, 0.8599], ["Al", 0.3438, 0.3512, 0.7234], ["Ca", 0.1178, 0.7075, 0.7603], ["Al", 0.0025, 0.4465, 0.6857], ["O", 0.1033, 0.9844, 0.6586], ["O", 0.854, 0.1752, 0.6149], ["O", 0.3007, 0.0263, 0.8642], ["O", 0.8317, 0.4257, 0.9166], ["Al", 0.0027, 0.8341, 0.6331], ["O", 0.4538, 0.35, 0.8606], ["Al", 0.8042, 0.548, 0.8944], ["O", 0.4544, 0.6639, 0.9218], ["Ca", 0.5005, 0.6872, 0.7521], ["Al", 0.7926, 0.0223, 0.7811], ["O", 0.8223, 0.646, 0.9644], ["O", 0.1674, 0.3429, 0.9664], ["O", 0.2157, 0.2171, 0.7001], ["Al", 0.6149, 0.556, 0.6912], ["O", 0.6756, 0.7746, 0.8727], ["O", 0.995, 0.2036, 0.9166], ["O", 0.169, 0.3463, 0.6166], ["Al", 0.8624, 0.5193, 0.635], ["O", 0.9636, 0.3232, 0.7128], ["O", 0.9713, 0.9392, 0.8337], ["Ca", 0.1322, 0.6896, 0.9299], ["O", 0.6475, 0.9484, 0.9145], ["O", 0.4937, 0.5253, 0.6172], ["O", 0.3443, 0.7528, 0.7405], ["Al", 0.4202, 0.9966, 0.8879], ["O", 0.5471, 0.3729, 0.6795], ["Al", 0.301, 0.1874, 0.8505], ["O", 0.9535, 0.6885, 0.6587], ["O", 0.3152, 0.6487, 0.9645], ["Ca", 0.486, 0.5588, 0.8819], ["O", 0.9098, 0.1477, 0.8091], ["Ca", 0.7208, 0.757, 0.9268], ["Ca", 0.7244, 0.2377, 0.8703], ["Al", 0.5227, 0.6952, 0.6348], ["O", 0.6105, 0.4956, 0.8094], ["O", 0.8249, 0.0877, 0.8648], ["O", 0.1356, 0.1828, 0.864], ["O", 0.3543, 0.061, 0.69], ["Ca", 0.3203, 0.6602, 0.6977], ["Ca", 0.6965, 0.1603, 0.9349], ["Al", 0.9609, 0.7052, 0.6955], ["O", 0.3001, 0.1703, 0.8143], ["O", 0.6566, 0.8313, 0.6144], ["O", 0.9862, 0.5111, 0.9657], ["O", 0.5416, 0.1658, 0.9032], ["Al", 0.4867, 0.8371, 0.9358], ["O", 0.0167, 0.0303, 0.9654], ["Al", 0.1692, 0.018, 0.9492], ["Ca", 0.7866, 0.7306, 0.8117], ["Ca", 0.9786, 0.1162, 0.6452], ["O", 0.4776, 0.7845, 0.6634], ["O", 0.7771, 0.0267, 0.6716], ["O", 0.3478, 0.8586, 0.9143], ["Ca", 0.3698, 0.3322, 0.647], ["O", 0.5122, 0.0181, 0.616], ["Al", 0.3479, 0.5112, 0.944], ["O", 0.0143, 0.5128, 0.6145], ["Al", 0.1654, 0.5037, 0.6292], ["O", 0.1641, 0.0679, 0.9147], ["Al", 0.9531, 0.0905, 0.8413], ["O", 0.6747, 0.0903, 0.773], ["O", 0.9551, 0.4512, 0.7688], ["Al", 0.0082, 0.1917, 0.9519], ["O", 0.3308, 0.6528, 0.6155], ["Ca", 0.8535, 0.833, 0.7413], ["O", 0.706, 0.3669, 0.6165], ["O", 0.1549, 0.857, 0.964], ["Al", 0.6507, 0.8461, 0.6797], ["Al", 0.6649, 0.9303, 0.877], ["O", 0.8571, 0.4037, 0.6634], ["O", 0.644, 0.685, 0.6644], ["Al", 0.5024, 0.2251, 0.7029], ["Ca", 0.113, 0.9888, 0.7905], ["O", 0.0393, 0.6023, 0.7073], ["Ca", 0.6992, 0.1722, 0.6456], ["O", 0.2906, 0.9352, 0.7815], ["O", 0.2994, 0.4007, 0.7561], ["O", 0.0523, 0.878, 0.7123], ["Ca", 0.4279, 0.0186, 0.8206], ["O", 0.4726, 0.4848, 0.9651], ["O", 0.6448, 0.8258, 0.9649], ["O", 0.339, 0.1675, 0.6167], ["O", 0.3241, 0.1601, 0.9654], ["O", 0.5269, 0.9642, 0.8628], ["Ca", 0.7844, 0.095, 0.7177], ["Ca", 0.8144, 0.4178, 0.7309], ["Ca", 0.8044, 0.2929, 0.7994], ["Ca", 0.0563, 0.9062, 0.8755], ["O", 0.6183, 0.2426, 0.8288], ["O", 0.9493, 0.7685, 0.7767], ["Ca", 0.4331, 0.3332, 0.7825], ["Al", 0.1746, 0.0354, 0.6929], ["O", 0.1596, 0.4921, 0.6657], ["Ca", 0.0616, 0.3215, 0.755], ["O", 0.9258, 0.0702, 0.7543]]}, "structure_after_r2scan": {"lattice_angstrom": [[9.228, 5.328, 0.0], [-9.228, 5.328, 0.0], [0.0, 0.0, 47.246]], "sites_fractional": [["Si", 0.0026, 0.5016, 0.5783], ["Si", 0.1663, 0.834, 0.5792], ["Si", 0.9949, 0.9919, 0.579], ["Si", 0.1678, 0.3323, 0.5802], ["Si", 0.3359, 0.6672, 0.5793], ["Si", 0.3357, 0.1662, 0.582], ["Si", 0.5011, 0.5038, 0.5815], ["Si", 0.668, 0.8348, 0.5801], ["Si", 0.5043, 0.0036, 0.5814], ["Si", 0.674, 0.3383, 0.5817], ["Si", 0.8362, 0.666, 0.5787], ["Si", 0.838, 0.1674, 0.5805], ["C", 0.1698, 0.6683, 0.5666], ["C", 0.3354, 0.0009, 0.5674], ["C", 0.1664, 0.1645, 0.5683], ["C", 0.3343, 0.4993, 0.5668], ["C", 0.5006, 0.8347, 0.5671], ["C", 0.503, 0.3359, 0.569], ["C", 0.6684, 0.6668, 0.5672], ["C", 0.8333, 1.0, 0.5663], ["C", 0.6705, 0.1698, 0.5677], ["C", 0.8362, 0.5004, 0.566], ["C", 0.0008, 0.8314, 0.5651], ["C", 0.0035, 0.335, 0.5666], ["Si", 0.1675, 0.6672, 0.5265], ["Si", 0.3339, 0.0004, 0.5273], ["Si", 0.1667, 0.1663, 0.5274], ["Si", 0.3335, 0.4996, 0.5268], ["Si", 0.4999, 0.8337, 0.527], ["Si", 0.5007, 0.3338, 0.5278], ["Si", 0.6667, 0.6664, 0.527], ["Si", 0.8328, 0.9998, 0.5267], ["Si", 0.6672, 0.1673, 0.5275], ["Si", 0.8335, 0.4995, 0.5264], ["Si", 0.0, 0.8329, 0.5261], ["Si", 0.0005, 0.3334, 0.5267], ["C", 0.1667, 0.5, 0.5135], ["C", 0.3333, 0.8333, 0.5135], ["C", 0.1667, 1.0, 0.5135], ["C", 0.3333, 0.3333, 0.5135], ["C", 0.5, 0.6667, 0.5135], ["C", 0.5, 0.1667, 0.5135], ["C", 0.6667, 0.5, 0.5135], ["C", 0.8333, 0.8333, 0.5135], ["C", 0.6667, 1.0, 0.5135], ["C", 0.8333, 0.3333, 0.5135], ["C", 0.0, 0.6667, 0.5135], ["C", 0.0, 0.1667, 0.5135], ["Si", 0.1667, 0.5, 0.4734], ["Si", 0.3333, 0.8333, 0.4734], ["Si", 0.1667, 1.0, 0.4734], ["Si", 0.3333, 0.3333, 0.4734], ["Si", 0.5, 0.6667, 0.4734], ["Si", 0.5, 0.1667, 0.4734], ["Si", 0.6667, 0.5, 0.4734], ["Si", 0.8333, 0.8333, 0.4734], ["Si", 0.6667, 1.0, 0.4734], ["Si", 0.8333, 0.3333, 0.4734], ["Si", 0.0, 0.6667, 0.4734], ["Si", 0.0, 0.1667, 0.4734], ["C", 0.1667, 0.6667, 0.4601], ["C", 0.3333, 0.0, 0.4601], ["C", 0.1667, 0.1667, 0.4601], ["C", 0.3333, 0.5, 0.4601], ["C", 0.5, 0.8333, 0.4601], ["C", 0.5, 0.3333, 0.4601], ["C", 0.6667, 0.6667, 0.4601], ["C", 0.8333, 0.0, 0.4601], ["C", 0.6667, 0.1667, 0.4601], ["C", 0.8333, 0.5, 0.4601], ["C", 0.0, 0.8333, 0.4601], ["C", 0.0, 0.3333, 0.4601], ["Si", 0.1667, 0.6667, 0.4201], ["Si", 0.3333, 0.0, 0.4201], ["Si", 0.1667, 0.1667, 0.4201], ["Si", 0.3333, 0.5, 0.4201], ["Si", 0.5, 0.8333, 0.4201], ["Si", 0.5, 0.3333, 0.4201], ["Si", 0.6667, 0.6667, 0.4201], ["Si", 0.8333, 0.0, 0.4201], ["Si", 0.6667, 0.1667, 0.4201], ["Si", 0.8333, 0.5, 0.4201], ["Si", 0.0, 0.8333, 0.4201], ["Si", 0.0, 0.3333, 0.4201], ["C", 1.0, 0.5, 0.4069], ["C", 0.1667, 0.8333, 0.4069], ["C", 0.0, 0.0, 0.4069], ["C", 0.1667, 0.3333, 0.4069], ["C", 0.3333, 0.6667, 0.4069], ["C", 0.3333, 0.1667, 0.4069], ["C", 0.5, 0.5, 0.4069], ["C", 0.6667, 0.8333, 0.4069], ["C", 0.5, 1.0, 0.4069], ["C", 0.6667, 0.3333, 0.4069], ["C", 0.8333, 0.6667, 0.4069], ["C", 0.8333, 0.1667, 0.4069], ["Si", 1.0, 0.5, 0.3669], ["Si", 0.1667, 0.8333, 0.3669], ["Si", 0.0, 0.0, 0.3669], ["Si", 0.1667, 0.3333, 0.3669], ["Si", 0.3333, 0.6667, 0.3669], ["Si", 0.3333, 0.1667, 0.3669], ["Si", 0.5, 0.5, 0.3669], ["Si", 0.6667, 0.8333, 0.3669], ["Si", 0.5, 1.0, 0.3669], ["Si", 0.6667, 0.3333, 0.3669], ["Si", 0.8333, 0.6667, 0.3669], ["Si", 0.8333, 0.1667, 0.3669], ["C", 0.1667, 0.6667, 0.3535], ["C", 0.3333, 0.0, 0.3535], ["C", 0.1667, 0.1667, 0.3535], ["C", 0.3333, 0.5, 0.3535], ["C", 0.5, 0.8333, 0.3535], ["C", 0.5, 0.3333, 0.3535], ["C", 0.6667, 0.6667, 0.3535], ["C", 0.8333, 0.0, 0.3535], ["C", 0.6667, 0.1667, 0.3535], ["C", 0.8333, 0.5, 0.3535], ["C", 0.0, 0.8333, 0.3535], ["C", 0.0, 0.3333, 0.3535], ["H", 0.1667, 0.6667, 0.3309], ["H", 0.3333, 0.0, 0.3309], ["H", 0.1667, 0.1667, 0.3309], ["H", 0.3333, 0.5, 0.3309], ["H", 0.5, 0.8333, 0.3309], ["H", 0.5, 0.3333, 0.3309], ["H", 0.6667, 0.6667, 0.3309], ["H", 0.8333, 0.0, 0.3309], ["H", 0.6667, 0.1667, 0.3309], ["H", 0.8333, 0.5, 0.3309], ["H", 0.0, 0.8333, 0.3309], ["H", 0.0, 0.3333, 0.3309], ["Si", 0.9965, 0.5012, 1.0], ["Si", 0.1641, 0.8363, 0.9993], ["Si", 0.998, 0.0021, 0.0011], ["Si", 0.1685, 0.3375, 0.0013], ["Si", 0.3294, 0.6638, 0.9994], ["Si", 0.3333, 0.1661, 0.0004], ["Si", 0.4961, 0.497, 0.9994], ["Si", 0.6583, 0.8288, 0.9988], ["Si", 0.4974, 0.992, 0.9984], ["Si", 0.6637, 0.3309, 0.0006], ["Si", 0.8284, 0.6628, 0.9992], ["Si", 0.8348, 0.167, 0.0016], ["C", 0.1644, 0.6685, 0.0121], ["C", 0.3332, 0.9989, 0.0127], ["C", 0.1663, 0.1679, 0.0136], ["C", 0.3329, 0.501, 0.0137], ["C", 0.4949, 0.8289, 0.0135], ["C", 0.4984, 0.3321, 0.0131], ["C", 0.6638, 0.6646, 0.0124], ["C", 0.8295, 0.9968, 0.0131], ["C", 0.664, 0.1633, 0.0124], ["C", 0.83, 0.4983, 0.0137], ["C", 0.9961, 0.8329, 0.0124], ["C", 0.0006, 0.3362, 0.0138], ["Si", 0.1666, 0.6675, 0.0528], ["Si", 0.3336, 0.9994, 0.0529], ["Si", 0.1668, 0.167, 0.0535], ["Si", 0.3336, 0.5006, 0.0534], ["Si", 0.4987, 0.8322, 0.0531], ["Si", 0.4998, 0.3332, 0.0532], ["Si", 0.666, 0.6662, 0.0527], ["Si", 0.8323, 0.9987, 0.0533], ["Si", 0.6657, 0.1656, 0.053], ["Si", 0.8325, 0.4996, 0.0534], ["Si", 0.9989, 0.833, 0.053], ["Si", 0.0003, 0.3343, 0.0535], ["C", 0.1667, 0.5, 0.0665], ["C", 0.3333, 0.8333, 0.0665], ["C", 0.1667, 1.0, 0.0665], ["C", 0.3333, 0.3333, 0.0665], ["C", 0.5, 0.6667, 0.0665], ["C", 0.5, 0.1667, 0.0665], ["C", 0.6667, 0.5, 0.0665], ["C", 0.8333, 0.8333, 0.0665], ["C", 0.6667, 1.0, 0.0665], ["C", 0.8333, 0.3333, 0.0665], ["C", 0.0, 0.6667, 0.0665], ["C", 0.0, 0.1667, 0.0665], ["Si", 0.1667, 0.5, 0.1066], ["Si", 0.3333, 0.8333, 0.1066], ["Si", 0.1667, 1.0, 0.1066], ["Si", 0.3333, 0.3333, 0.1066], ["Si", 0.5, 0.6667, 0.1066], ["Si", 0.5, 0.1667, 0.1066], ["Si", 0.6667, 0.5, 0.1066], ["Si", 0.8333, 0.8333, 0.1066], ["Si", 0.6667, 1.0, 0.1066], ["Si", 0.8333, 0.3333, 0.1066], ["Si", 0.0, 0.6667, 0.1066], ["Si", 0.0, 0.1667, 0.1066], ["C", 0.1667, 0.6667, 0.1199], ["C", 0.3333, 0.0, 0.1199], ["C", 0.1667, 0.1667, 0.1199], ["C", 0.3333, 0.5, 0.1199], ["C", 0.5, 0.8333, 0.1199], ["C", 0.5, 0.3333, 0.1199], ["C", 0.6667, 0.6667, 0.1199], ["C", 0.8333, 0.0, 0.1199], ["C", 0.6667, 0.1667, 0.1199], ["C", 0.8333, 0.5, 0.1199], ["C", 0.0, 0.8333, 0.1199], ["C", 0.0, 0.3333, 0.1199], ["Si", 0.1667, 0.6667, 0.1599], ["Si", 0.3333, 0.0, 0.1599], ["Si", 0.1667, 0.1667, 0.1599], ["Si", 0.3333, 0.5, 0.1599], ["Si", 0.5, 0.8333, 0.1599], ["Si", 0.5, 0.3333, 0.1599], ["Si", 0.6667, 0.6667, 0.1599], ["Si", 0.8333, 0.0, 0.1599], ["Si", 0.6667, 0.1667, 0.1599], ["Si", 0.8333, 0.5, 0.1599], ["Si", 0.0, 0.8333, 0.1599], ["Si", 0.0, 0.3333, 0.1599], ["C", 1.0, 0.5, 0.1731], ["C", 0.1667, 0.8333, 0.1731], ["C", 0.0, 0.0, 0.1731], ["C", 0.1667, 0.3333, 0.1731], ["C", 0.3333, 0.6667, 0.1731], ["C", 0.3333, 0.1667, 0.1731], ["C", 0.5, 0.5, 0.1731], ["C", 0.6667, 0.8333, 0.1731], ["C", 0.5, 1.0, 0.1731], ["C", 0.6667, 0.3333, 0.1731], ["C", 0.8333, 0.6667, 0.1731], ["C", 0.8333, 0.1667, 0.1731], ["Si", 1.0, 0.5, 0.2132], ["Si", 0.1667, 0.8333, 0.2132], ["Si", 0.0, 0.0, 0.2132], ["Si", 0.1667, 0.3333, 0.2132], ["Si", 0.3333, 0.6667, 0.2132], ["Si", 0.3333, 0.1667, 0.2132], ["Si", 0.5, 0.5, 0.2132], ["Si", 0.6667, 0.8333, 0.2132], ["Si", 0.5, 1.0, 0.2132], ["Si", 0.6667, 0.3333, 0.2132], ["Si", 0.8333, 0.6667, 0.2132], ["Si", 0.8333, 0.1667, 0.2132], ["C", 0.1667, 0.6667, 0.2265], ["C", 0.3333, 0.0, 0.2265], ["C", 0.1667, 0.1667, 0.2265], ["C", 0.3333, 0.5, 0.2265], ["C", 0.5, 0.8333, 0.2265], ["C", 0.5, 0.3333, 0.2265], ["C", 0.6667, 0.6667, 0.2265], ["C", 0.8333, 0.0, 0.2265], ["C", 0.6667, 0.1667, 0.2265], ["C", 0.8333, 0.5, 0.2265], ["C", 0.0, 0.8333, 0.2265], ["C", 0.0, 0.3333, 0.2265], ["H", 0.1667, 0.6667, 0.2492], ["H", 0.3333, 0.0, 0.2492], ["H", 0.1667, 0.1667, 0.2492], ["H", 0.3333, 0.5, 0.2492], ["H", 0.5, 0.8333, 0.2492], ["H", 0.5, 0.3333, 0.2492], ["H", 0.6667, 0.6667, 0.2492], ["H", 0.8333, 0.0, 0.2492], ["H", 0.6667, 0.1667, 0.2492], ["H", 0.8333, 0.5, 0.2492], ["H", 0.0, 0.8333, 0.2492], ["H", 0.0, 0.3333, 0.2492], ["O", 0.8557, 0.6617, 0.6133], ["O", 0.4547, 0.5205, 0.708], ["O", 0.972, 0.7025, 0.9043], ["O", 0.7027, 0.8113, 0.7817], ["O", 0.632, 0.1766, 0.7173], ["O", 0.4499, 0.2696, 0.7358], ["O", 0.7815, 0.608, 0.7107], ["O", 0.858, 0.173, 0.9673], ["O", 0.6615, 0.5249, 0.9128], ["Ca", 0.4835, 0.3046, 0.9287], ["Al", 0.1585, 0.2126, 0.9009], ["O", 0.973, 0.9574, 0.6128], ["Ca", 0.4593, 0.978, 0.7505], ["O", 0.3096, 0.3729, 0.9145], ["O", 0.6585, 0.8283, 0.7162], ["Al", 0.8207, 0.4878, 0.9493], ["O", 0.6688, 0.3351, 0.9653], ["Al", 0.6196, 0.3867, 0.8395], ["Ca", 0.3274, 0.9766, 0.6422], ["O", 0.502, 0.9757, 0.964], ["O", 0.1508, 0.8308, 0.6139], ["O", 0.7797, 0.4821, 0.8601], ["Al", 0.3435, 0.3452, 0.7231], ["Ca", 0.124, 0.6871, 0.7615], ["Al", 0.0019, 0.4406, 0.6856], ["O", 0.104, 0.9803, 0.6581], ["O", 0.8551, 0.1709, 0.6144], ["O", 0.3093, 0.0138, 0.8637], ["O", 0.8327, 0.4116, 0.9164], ["Al", 0.0021, 0.8289, 0.6329], ["O", 0.4622, 0.3415, 0.8604], ["Al", 0.8141, 0.5416, 0.8949], ["O", 0.4615, 0.6566, 0.922], ["Ca", 0.5035, 0.6741, 0.7508], ["Al", 0.787, 0.0021, 0.7826], ["O", 0.8229, 0.6449, 0.9644], ["O", 0.1697, 0.3426, 0.9657], ["O", 0.215, 0.2115, 0.6998], ["Al", 0.6181, 0.5472, 0.6909], ["O", 0.6906, 0.7691, 0.877], ["O", 0.0055, 0.2014, 0.9155], ["O", 0.1683, 0.3436, 0.6161], ["Al", 0.8623, 0.5144, 0.6349], ["O", 0.9617, 0.3162, 0.7124], ["O", 0.9756, 0.9182, 0.8348], ["Ca", 0.1432, 0.6847, 0.932], ["O", 0.654, 0.9484, 0.9159], ["O", 0.4918, 0.5198, 0.6167], ["O", 0.3472, 0.7417, 0.7403], ["Al", 0.4276, 0.9861, 0.8882], ["O", 0.5507, 0.3625, 0.6803], ["Al", 0.3121, 0.1757, 0.8503], ["O", 0.9557, 0.6836, 0.6587], ["O", 0.3205, 0.6481, 0.9642], ["Ca", 0.4999, 0.5509, 0.8833], ["O", 0.9181, 0.126, 0.809], ["Ca", 0.724, 0.7498, 0.9284], ["Ca", 0.7403, 0.2353, 0.8741], ["Al", 0.5233, 0.6886, 0.6342], ["O", 0.621, 0.4777, 0.8088], ["O", 0.8323, 0.0771, 0.8646], ["O", 0.1436, 0.1697, 0.8635], ["O", 0.3554, 0.0562, 0.6893], ["Ca", 0.32, 0.6553, 0.6972], ["Ca", 0.6877, 0.1528, 0.9375], ["Al", 0.9619, 0.6989, 0.6957], ["O", 0.3089, 0.1637, 0.8139], ["O", 0.6551, 0.8265, 0.614], ["O", 0.9837, 0.5086, 0.9654], ["O", 0.544, 0.1574, 0.9033], ["Al", 0.4928, 0.8294, 0.9374], ["O", 0.0181, 0.0279, 0.965], ["Al", 0.1708, 0.0139, 0.9496], ["Ca", 0.7967, 0.7108, 0.8106], ["Ca", 0.9803, 0.1125, 0.6445], ["O", 0.4786, 0.7737, 0.6631], ["O", 0.7754, 0.0166, 0.6704], ["O", 0.3548, 0.8493, 0.9147], ["Ca", 0.3739, 0.3292, 0.6472], ["O", 0.51, 0.0142, 0.6156], ["Al", 0.3507, 0.5044, 0.944], ["O", 0.0138, 0.5096, 0.6142], ["Al", 0.1647, 0.5002, 0.629], ["O", 0.1706, 0.0605, 0.9147], ["Al", 0.9593, 0.0721, 0.8418], ["O", 0.6545, 0.0581, 0.7816], ["O", 0.9536, 0.4309, 0.7698], ["Al", 0.011, 0.1898, 0.951], ["O", 0.3291, 0.6491, 0.6151], ["Ca", 0.8598, 0.829, 0.7417], ["O", 0.7057, 0.3631, 0.6162], ["O", 0.157, 0.8545, 0.9642], ["Al", 0.6522, 0.8352, 0.6792], ["Al", 0.6754, 0.9235, 0.8791], ["O", 0.8569, 0.3971, 0.663], ["O", 0.6463, 0.6749, 0.6638], ["Al", 0.5023, 0.2148, 0.7043], ["Ca", 0.1291, 0.9603, 0.7955], ["O", 0.0403, 0.5959, 0.7075], ["Ca", 0.699, 0.1659, 0.6441], ["O", 0.297, 0.9034, 0.7852], ["O", 0.3007, 0.3993, 0.7554], ["O", 0.0526, 0.8735, 0.7115], ["Ca", 0.4624, 0.0041, 0.8209], ["O", 0.475, 0.4807, 0.9652], ["O", 0.6395, 0.8216, 0.965], ["O", 0.3383, 0.1658, 0.6165], ["O", 0.3247, 0.157, 0.9656], ["O", 0.534, 0.9484, 0.864], ["Ca", 0.784, 0.0865, 0.7157], ["Ca", 0.8171, 0.4103, 0.7321], ["Ca", 0.8135, 0.2747, 0.8023], ["Ca", 0.0658, 0.8944, 0.8768], ["O", 0.6346, 0.2328, 0.8321], ["O", 0.9597, 0.7567, 0.7756], ["Ca", 0.433, 0.3295, 0.7827], ["Al", 0.1757, 0.0308, 0.6925], ["O", 0.1592, 0.4879, 0.6654], ["Ca", 0.0593, 0.3043, 0.7544], ["O", 0.9054, 0.0607, 0.7529]]}, "definitions": "The barrier for holes is the channel's valence edge less the insulator's, and that for electrons is the insulator's conduction edge less the channel's. By our own rule, the glass's valence edge passes over one filled level for every 20 anions, which in oxides usually puts it 0.2 to 0.7 eV under the highest, and with nitrogen can put it further. Its conduction edge passes over up to as many empty levels that are spread over fewer than ten atoms.", "run_times": ["r²SCAN and HSE06 on the channel's crystal (8 atoms): 8 s on 16 vCPUs (Intel Xeon).", "melt, quench and vibrations of the glass with PET-MAD, 6 runs (117 atoms): 2,950 to 3,845 s each on 4 vCPUs (AMD EPYC).", "r²SCAN relaxation of the glass in the DFT code, 6 runs (117 atoms): 93 to 807 s each on 16 vCPUs (AMD EPYC, Intel Xeon).", "levels of the glass in the DFT code, once with HSE06 and twice with dielectric-dependent PBE0, 6 runs (117 atoms): 237 to 385 s each on 16 vCPUs (AMD EPYC, Intel Xeon).", "melt and quench of the insulator on the channel with PET-MAD, 10 runs (288 atoms): 717 to 1,830 s each on 16 vCPUs (AMD EPYC, Intel Xeon).", "r²SCAN relaxation of the stack in the DFT code, 10 runs (384 atoms): 203 to 526 s each on 16 vCPUs (AMD EPYC, Intel Xeon)."]}